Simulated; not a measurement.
{"formula": "BaSrMgTeO6", "space_group": "F-43m", "property": "electric field gradients and quadrupole couplings", "method": {"name": "r²SCAN", "program": "dft", "known_error": "In our tests on 74 crystals, 83 quadrupole couplings of various elements lay typically 10% from the measured ones, and within 25% four times in five, though small ones can be far off."}, "notes": ["The gradients are for atoms at rest. Vzz is the tensor's principal value of largest size. A coupling is the size of eQVzz/h, for the isotope's tabulated quadrupole moment Q (Stone, IAEA, INDC(NDS)-0833, 2021).", "Spin–orbit coupling is left out, which can move the gradients at and beside Te. In our tests it moved some heavy elements' by next to nothing, and Bi's in Bi₂Se₃ by over half.", "The remaining notes are on the crystal's structure and ground state.", "The gap in r²SCAN is typically 20 to 30% too narrow, by our tests."], "structure": {"cell": {"a": 8.035}, "sites": [["Ba", "4a", 0, 0, 0], ["Sr", "4b", 0.5, 0.5, 0.5], ["Mg", "4c", 0.25, 0.25, 0.25], ["Te", "4d", 0.75, 0.75, 0.75], ["O", "24g", 0.5102, 0.25, 0.25]], "relaxed_in": "r²SCAN", "starting_structure": "a calculated one from the Materials Project"}, "values": {"sites": {"Ba": {"Vzz_1e21_V_per_m2": 0.0}, "Sr": {"Vzz_1e21_V_per_m2": 0.0}, "Mg": {"Vzz_1e21_V_per_m2": 0.0}, "Te": {"Vzz_1e21_V_per_m2": 0.0}, "O": {"Vzz_1e21_V_per_m2": 10.8, "asymmetry": 0.14, "Vzz_axis": "along ⟨100⟩ (along its bonds to Mg and Te)", "isotope": "17O", "quadrupole_coupling_size_MHz": 6.7, "highest_NQR_line_MHz": 2.0}}}, "ground_state": {"method": "r²SCAN", "program": "dft", "energy_above_hull_meV_per_atom": 11, "magnetic_order": "none"}, "notes_on_the_results": {"notes": ["Among the atoms of O, Vzz lies along 3 different directions.", "By Löwdin's projections, O's p orbital along the axis of Vzz holds 1.54 electrons, and the two across it 1.79 each on average. These counts move charge from anions to cations, so they compare only between sites with like neighbours, and to about 0.03 electron. In our tests such counts followed large changes of a gradient, but not always those of about 10%."]}, "run_times": {"this_property": ["r²SCAN single point with electric field gradients (10 atoms, 7×7×7 k-mesh): 8 s on 4 vCPUs (AMD EPYC).", "r²SCAN single point (10 atoms, 7×7×7 k-mesh): 9 s on 4 vCPUs (AMD EPYC).", "Together these used 68 vCPU-seconds."]}}